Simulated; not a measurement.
{"formula": "Ga7AlP8", "space_group": "F-43m", "property": "point defect", "of": {"defect": "Ga on Al's site"}, "method": {"name": "r²SCAN supercell at one k-point, searched from several starting structures in PBEsol, corrected for its size, and set against HSE06's band edges", "program": "VASP 6.6.1, with our DFT code for the band edges and the permittivity, and pydefect 0.10.1 for the correction", "known_error": "This sort of defect wasn't checked systematically, but donors' levels deeper than 0.1 eV were 0.4 eV from measured ones on average, and anion vacancies' 0.6 eV; formation energies were 0.5 eV off for Schottky and Frenkel pairs, nearly all in halides, and a like calculation of neutral oxygen vacancies was 0.8 eV off."}, "notes": ["An electron that might trap itself beside it wasn't sought. Only the nearest neighbours are listed, so longer bonds may be left out.", "The remaining notes are on the crystal's structure and ground state.", "The gap in r²SCAN is typically 20 to 30% too narrow, by our tests."], "caution": "Some of these results are doubtful; see the notes after them.", "structure": {"cell": {"a": 10.912}, "sites": [["Ga", "4a", 0, 0, 0], ["Ga", "24g", 0.0001, 0.25, 0.25], ["Al", "4b", 0.5, 0.5, 0.5], ["P", "16e", 0.375, 0.375, 0.375], ["P", "16e", 0.875, 0.875, 0.875]], "relaxed_in": "r²SCAN", "starting_structure": "an ordered model of a disordered alloy, made by putting other elements into a structure from the Materials Project or the Crystallography Open Database and relaxing it with the learned potential PET-OMat"}, "values": {"host_band_gap_eV": 2.27, "stable_charges": [0], "transition_levels": [], "formation_energy_with_fermi_level_at_valence_band_top_eV": {"0": -0.01}, "formation_energy_with_fermi_level_in_mid_gap_eV": -0.01, "growth_for_these_energies": {"favours_the_defect": "most", "chemical_potentials_from_elements_at_0_K_eV": {"Ga": 0.0, "Al": -0.44}, "in_equilibrium_with": ["solid GaP from the Materials Project"]}}, "ground_state": {"method": "r²SCAN", "program": "our DFT code", "energy_above_hull_meV_per_atom": 2, "magnetic_order": "none"}, "notes_on_the_results": {"notes": ["Charges from +2 to −2 were calculated, in a supercell of 64 atoms whose images lie 10.9 Å apart. There, at one mean-value k-point, away from Γ, VASP relaxed 14 defect structures with PBEsol, and then, with r²SCAN, the best at each charge that the defect held. A relaxation stops, often at its first step in the second functional, once it is predicted to gain under 4 meV more in the first or 8 meV in the second, and that gain is counted. One that runs out of steps may have up to 50 meV left. The size correction (after Kumagai and Oba) uses a static permittivity of 11.2.", "Aligned by the mean electrostatic potential, HSE06's valence-band top lies 0.26 eV below r²SCAN's, and its conduction-band bottom 0.14 eV above r²SCAN's, whose gap is 1.87 eV with the supercell's settings. Unless it is said below, a deep level stays put while those edges move, so its depth changes by that edge's shift.", "The defect is neutral at every Fermi level, with no level in the gap.", "At a charge of 0, it has 4 P at 2.37 Å, where Al had 4 P at 2.36 Å.", "These energies put the crystal 2 meV per atom above its competing phases of other formulas, which is within the functional's error, so it is taken as level with them, which narrows the chemical potentials' range or fixes them.", "With the Fermi level at the valence-band top, the formation energy is 1.83 eV at a charge of +2. By these runs that charge is never stable, and in a larger cell the defect may not keep it.", "When neutral it costs about nothing, so it mixes freely with the host."]}, "run_times": {"this_property": ["Our DFT code, r²SCAN single point (16 atoms, 3×3×3 k-mesh): 6 s on 4 vCPUs (AMD EPYC).", "Our DFT code, HSE06 single point with band energies (16 atoms, 3×3×3 k-mesh, bands at 2 k-points): 29 s on 16 vCPUs (AMD EPYC).", "Our DFT code, r²SCAN single point with band energies (16 atoms, 4×4×4 k-mesh, bands at 4 k-points): 12 s on 4 vCPUs (AMD EPYC).", "Our DFT code, r²SCAN DFPT Γ-point phonons, permittivity and Born charges with their ground state (16 atoms, 4×4×4 k-mesh, 4×4×4 k-mesh for the density and further k-points of its own for the field's response): 49 s on 16 vCPUs (AMD EPYC).", "pydefect, finite-size charge corrections, 14 runs: 2 to 3 s each on 4 vCPUs, summing to 29 s.", "Its runs, timed or not, include those on the perfect crystal, and any on an element, but not those behind its hull of competing phases."]}}